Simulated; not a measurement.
{"formula": "Ga7AlAs8", "space_group": "F-43m", "property": "a dopant's or impurity's charge states, levels and formation energy", "of": {"defect": "interstitial Mg"}, "series": ["Guests between the atoms in Ga7AlAs8 (F-43m)", "Mg between the atoms in different crystals"], "results": {"r²SCAN": {"method": {"name": "r²SCAN supercell at one k-point, searched from several starting structures in PBEsol, with more supplied afterwards, corrected for its size, and set against HSE06's band edges, with the energies of the states that are stable or nearly so from a larger supercell of 128 atoms at four k-points", "program": "VASP 6.6.1 for the supercells and the alignment of the band edges, and our DFT code for the host's permittivities, gap in HSE06 and competing phases, with our own scripts for the search, the relaxations and the size correction", "known_error": "As it's run here, against 10 measured levels of interstitials (all in Si or Ge), this method was 0.08 eV off on average, or 7% of the gap (18% at worst), where guessing mid-gap is 27% off. Any that it didn't find in the gap (2) count as at its edge. That passed our mark. The tests of the method as it's run here weren't blind: the calculation, and our rules for which values count, were refined after results on those cases had been seen, though nothing was fitted to them. Formation energies were checked only for 8 interstitial 3d metals in Si, and were 0.43 eV (16%) from measured ones on average, and mostly too low.", "formation_energies": "They are VASP's, all lowered by 0.01 eV, which is our DFT code's difference from it on single points at a charge of +2, each with its own elements. That is because VASP's PAW files here are lighter."}, "values": {"host_band_gap_in_HSE06_eV": 1.48, "stable_charges": [2, 0], "further_charges_may_be_stable": true, "transition_levels": [{"charges": "+2/0", "above_valence_band_eV": 1.09, "below_conduction_band_eV": 0.39}], "formation_energy_with_fermi_level_at_valence_band_top_eV": {"+2": 0.48, "0": 2.66}, "formation_energy_with_fermi_level_in_mid_gap_eV": 1.96, "growth_for_these_energies": {"favours_the_defect": "most", "chemical_potentials_from_elements_at_0_K_eV": {"Mg": -0.72}, "in_equilibrium_with": ["elemental Ga", "solid GaAs from the Materials Project", "solid Mg₃As₂ from the Materials Project"]}}, "bader_charges": {"method": "Bader's partition of r²SCAN's density in our DFT code, on VASP's structures and spins, in units of e. They are usually much smaller than formal charges.", "by_the_cell's_charge": {"+2": {"guest": 1.64, "nearest_neighbours": [{"element": "Ga", "count": 6, "mean_charge": 0.71, "in_the_perfect_crystal": 0.77}, {"element": "As", "count": 4, "mean_charge": -0.99, "in_the_perfect_crystal": -0.77}]}, "0": {"guest": 1.59, "nearest_neighbours": [{"element": "Ga", "count": 1, "mean_charge": 0.18, "in_the_perfect_crystal": 0.77}, {"element": "As", "count": 4, "mean_charge": -1.2, "in_the_perfect_crystal": -0.94}]}}}, "second_code": {"method": "Our DFT code repeated the stable states in r²SCAN as single points on VASP's structures and spins, with its own PAW files and its own energies of the elements. It then searched each for a lower electronic state, with the spin free and the atoms held. The structures, the band edges, any change in a larger supercell and any hydrogen-like estimate are taken from the first calculation, so those aren't checked.", "levels_above_valence_band": {"(+2/0)": {"VASP_eV": 1.09, "dft_eV": 1.1, "difference_as_percent_of_the_gap": 0.9}}, "formation_energy_from_the_elements_in_mid_gap": {"VASP_eV": 1.25, "dft_eV": 1.25, "difference_as_percent": -0.7}, "search_by_charge": {"+2": "It found no state more than 0.05 eV lower.", "0": "It found no state more than 0.05 eV lower."}}}, "HSE06": {"method": {"name": "HSE06 supercell at one k-point, with the atoms relaxed from where r²SCAN left them after a search in PBEsol, and from the structures that were supplied afterwards, and corrected for its size, with r²SCAN's changes of energy in a larger supercell of 128 atoms at four k-points", "program": "Our DFT code, after the semilocal runs in VASP 6.6.1, with our own scripts for the search, the relaxations and the size correction", "known_error": "As it's run here, against 9 measured levels of interstitials (all in Si or Ge), this method was 0.13 eV off on average, or 12% of the gap (28% at worst), where guessing mid-gap is 26% off. Any that it didn't find in the gap (2) count as at its edge. That missed our pass mark, since it lacked over a fifth of the levels. It gave no value for 1 more. The tests of the method as it's run here weren't blind: the calculation, and our rules for which values count, were refined after results on those cases had been seen, though nothing was fitted to them."}, "values": {"host_band_gap_eV": 1.48, "stable_charges": [2, 0], "further_charges_may_be_stable": true, "transition_levels": [{"charges": "+2/0", "above_valence_band_eV": 1.14, "below_conduction_band_eV": 0.34}]}}, "DD-RSH-CAM": {"method": {"name": "DD-RSH-CAM supercell at one k-point, with the atoms relaxed from where r²SCAN left them after a search in PBEsol, and from the structures that were supplied afterwards, and corrected for its size, with r²SCAN's changes of energy in a larger supercell of 128 atoms at four k-points", "program": "Our DFT code, after the semilocal runs in VASP 6.6.1, with our own scripts for the search, the relaxations and the size correction", "known_error": "As it's run here, against 9 measured levels of interstitials (all in Si or Ge), this method was 0.23 eV off on average, or 20% of the gap (54% at worst), and mostly too high, where guessing mid-gap is 26% off. Any that it didn't find in the gap (2) count as at its edge. That missed our pass mark, since it lacked over a fifth of the levels. It gave no value for 1 more. The tests of the method as it's run here weren't blind: the calculation, and our rules for which values count, were refined after results on those cases had been seen, though nothing was fitted to them."}, "values": {"host_band_gap_eV": 1.71, "stable_charges": [2, 0], "further_charges_may_be_stable": true, "transition_levels": [{"charges": "+2/0", "above_valence_band_eV": 1.2, "below_conduction_band_eV": 0.51}]}}}, "agreement": "The functionals r²SCAN, HSE06 and DD-RSH-CAM agree that this defect can turn positive (a donor level), and that it is stable at a charge of +2 and 0. A level counts here however deep it is, and needn't dope the crystal. Further charges may be stable in each. The one level that can be compared is (+2/0): r²SCAN, HSE06 and DD-RSH-CAM put it 74%, 77% and 70% of the way up their gaps, and differ by 7% of the gap. These results aren't independent: they share the structures that were supplied, the hybrids otherwise start from r²SCAN's structures and spins, or from each other's, and try no other charge, and r²SCAN takes HSE06's band edges.", "formation_energy_from_the_elements_in_mid_gap": {"about": "The guest comes from its element at 0 K, and any atom that it replaces returns to its own, so no compound limits their chemical potentials. The Fermi level is in the middle of HSE06's gap, and each method has its own lowest charge there. The elements have r²SCAN's structures and magnetic orders in each method, but for weak moments and moves worth under 0.05 eV, and any change that r²SCAN found in a larger supercell is added in each. Unless it's noted otherwise, the r²SCAN and rev-vdW-DF2 values are VASP's, shifted by our DFT code's difference from it on single points in r²SCAN. The HSE06 value comes from the same code and supercells as its levels, with no dispersion forces. The rev-vdW-DF2 value comes from single points in VASP on r²SCAN's structures and spins, at each charge within 0.5 eV of the lowest in r²SCAN. HSE06's and rev-vdW-DF2's formation energies haven't been checked against measurements.", "r²SCAN": {"program": "VASP, shifted towards our DFT code", "charge": 2, "energy_eV": 1.25}, "HSE06": {"program": "our DFT code", "charge": 2, "energy_eV": 1.25, "by_charge_with_fermi_level_at_valence_band_top_eV": {"+2": -0.23, "0": 2.05}}, "rev-vdW-DF2": {"program": "VASP, shifted towards our DFT code", "charge": 2, "energy_eV": 1.29}, "agreement": {"on_the_sign": "they agree", "spread_eV": 0.04, "spread_as_percent_of_the_mean_size": 3}}, "explaining_quantities": {"about": "These are for the first supercell, and the charges that came out stable, except those whose energy is only an estimate. Each functional relaxes from the last one's structure, and stops once it's predicted to gain under 8 meV more (16 in r²SCAN, after its first step), so distances may be a few hundredths of an Å off its own minimum, or still the last one's. One k-point can split bonds that should be equal, by as much as 6% for a soft centre in a narrow gap, and so a splitting of that size doesn't show a real distortion. A guest's move off its site may be false too. Orbitals are Kohn–Sham ones at the supercell's one k-point, which misses the band edges, and count from that functional's own valence-band top with no correction for the cell's charge, so they aren't transition levels. The nearest atoms needn't all be bonded.", "host_band_edges_on_r²SCAN's_structure_with_the_mean_potentials_aligned": {"r²SCAN": {"valence_band_top_eV": 0.0, "conduction_band_bottom_eV": 1.06}, "HSE06": {"valence_band_top_eV": -0.17, "conduction_band_bottom_eV": 1.31}}, "host_static_permittivity_in_r²SCAN_principal_values": [13.1, 13.1, 13.1], "r²SCAN": {"moments_and_shares": "within VASP's atomic spheres", "by_charge": {"+2": {"no_atom_moved_in_this_functional": true, "nearest_atoms_Å": {"As": [2.54, 2.54, 2.54, 2.57], "Ga": [2.92, 2.93, 2.93, 2.94, 2.94, 2.94]}, "largest_move_of_a_host_atom_Å": 0.15, "the_cell's_moment_μB": 0, "highest_filled_orbital": {"eV": -0.29, "percent_on_the_guest": 0}, "lowest_empty_orbital": {"eV": 1.41, "percent_on_the_guest": 2}}, "0": {"no_atom_moved_in_this_functional": true, "nearest_atoms_Å": {"As": [2.44, 2.63, 2.66, 2.66], "Ga": [2.62]}, "largest_move_of_a_host_atom_Å": 2.3, "the_cell's_moment_μB": 0, "highest_filled_orbital": {"eV": 0.09, "percent_on_the_guest": 1}, "lowest_empty_orbital": {"eV": 1.49, "percent_on_the_guest": 0}}}}, "HSE06": {"moments_and_shares": "Hirshfeld's and Voronoi's, in our DFT code", "by_charge": {"+2": {"nearest_atoms_Å": {"As": [2.53, 2.53, 2.53, 2.55], "Ga": [2.94, 2.94, 2.94, 2.95, 2.95, 2.95]}, "largest_move_of_a_host_atom_Å": 0.14, "the_cell's_moment_μB": 0, "highest_filled_orbital": {"eV": -0.31, "percent_on_the_guest": 0}, "lowest_empty_orbital": {"eV": 1.82, "percent_on_the_guest": 4}}, "0": {"nearest_atoms_Å": {"As": [2.44, 2.63, 2.66, 2.66], "Ga": [2.62]}, "largest_move_of_a_host_atom_Å": 2.3, "the_cell's_moment_μB": 0, "highest_filled_orbital": {"eV": 0.15, "percent_on_the_guest": 3}, "lowest_empty_orbital": {"eV": 1.9, "percent_on_the_guest": 0}}}}, "DD-RSH-CAM": {"moments_and_shares": "Hirshfeld's and Voronoi's, in our DFT code", "by_charge": {"+2": {"nearest_atoms_Å": {"As": [2.53, 2.53, 2.53, 2.54], "Ga": [2.94, 2.94, 2.94, 2.95, 2.95, 2.95]}, "largest_move_of_a_host_atom_Å": 0.14, "the_cell's_moment_μB": 0, "highest_filled_orbital": {"eV": -0.31, "percent_on_the_guest": 0}, "lowest_empty_orbital": {"eV": 1.91, "percent_on_the_guest": 6}}, "0": {"nearest_atoms_Å": {"As": [2.43, 2.62, 2.65, 2.65], "Ga": [2.63]}, "largest_move_of_a_host_atom_Å": 2.29, "the_cell's_moment_μB": 0, "highest_filled_orbital": {"eV": 0.23, "percent_on_the_guest": 3}, "lowest_empty_orbital": {"eV": 2.0, "percent_on_the_guest": 0}}}}}, "structure": {"host": {"relaxed_in": "r²SCAN", "relaxed_by": "our DFT code", "cell": {"a": 11.34}, "sites": [["Ga", "4a", 0, 0, 0], ["Ga", "24g", 0.0002, 0.25, 0.25], ["Al", "4b", 0.5, 0.5, 0.5], ["As", "16e", 0.3751, 0.3751, 0.3751], ["As", "16e", 0.875, 0.875, 0.875]], "starting_structure": "an ordered model of a disordered alloy, made by putting other elements into a structure from the Materials Project or the Crystallography Open Database and relaxing it with the learned potential PET-OMat"}, "defect_in_r²SCAN": {"supercell_vectors_Å": [[0.0, 11.34, 0.0], [-11.34, 0.0, 0.0], [0.0, 0.0, 11.34]], "the_16_nearest_atoms_from_the_guest_by_charge_Å": {"+2": [["As", 1.47, 1.47, 1.47], ["As", -1.46, 1.47, -1.47], ["As", 1.47, -1.47, -1.47], ["As", -1.48, -1.48, 1.48], ["Ga", 0.01, -2.92, -0.01], ["Ga", -2.93, 0.0, 0.0], ["Ga", 0.0, 0.0, 2.93], ["Ga", 0.01, 0.0, -2.94], ["Ga", 2.94, 0.0, 0.0], ["Ga", 0.01, 2.94, -0.01], ["As", -1.44, 4.25, 1.44], ["As", -1.44, -1.44, -4.26], ["As", 4.26, -1.44, 1.44], ["As", -1.43, -4.27, -1.43], ["As", 1.43, -4.27, 1.43], ["As", 1.43, -1.43, 4.27]], "0": [["As", -1.41, -1.41, -1.41], ["Ga", 1.48, 1.48, 1.57], ["As", 1.61, 1.61, -1.3], ["As", 1.66, -1.27, 1.63], ["As", -1.28, 1.66, 1.63], ["Ga", 0.17, -2.68, -2.71], ["Ga", -2.69, 0.17, -2.71], ["Al", -2.7, -2.7, 0.15], ["Ga", 0.2, -2.65, 3.02], ["Ga", -2.65, 0.2, 3.02], ["Ga", 3.03, 0.19, -2.68], ["Ga", 3.05, -2.66, 0.17], ["Ga", 0.19, 3.03, -2.68], ["Ga", -2.66, 3.05, 0.17], ["Al", 3.04, 3.04, 0.14], ["Ga", 3.15, 0.09, 3.11]]}}}, "notes": {"on all the methods": ["Charges from +2 to 0 were calculated, in a supercell of 64 atoms whose images lie 11.3 Å apart. There, at one mean-value k-point, away from Γ, VASP relaxed 45 defect structures with PBEsol, and then, with r²SCAN, the best at each charge that the defect held. A relaxation stops, often at its first step in the second functional, once it is predicted to gain under 4 meV more in the first or 8 meV in the second (16 after its first step), and that gain is counted. One that runs out of steps may have up to 50 meV left. The size correction (after Kumagai and Oba) uses a static permittivity of 13.1. Of the structures in PBEsol, 24 began from random places, at a charge of +2. An earlier best structure at each such charge was also relaxed further in PBEsol, towards a tolerance of 0.2 meV. Where PBEsol left other forms near the best there, the lowest few were relaxed in r²SCAN too. That stage found no clearly lower state that is counted. After all that, one more structure was supplied, since other runs of ours suggested a lower state or a further stable charge. At 0 there was one that we had reached by relaxations, at this charge or others, from a starting structure with the guest in a host atom's place and that atom beside it. That one was relaxed in r²SCAN in the first supercell and, if it was sound there, in the larger one, which decides. At 0 it gave the only state that the defect holds by itself in r²SCAN. Each form that we had reached so was also tried in PBEsol at any nearby charge where it seemed promising, and only the best were supplied.", "No run was made at a negative charge, since the search stops where PBEsol shows no level of the defect's own for more electrons, so such a state isn't ruled out.", "But for what was supplied, only its likeliest places and some random ones were calculated, so a lower one may have been missed.", "A guest that takes a host atom's site, and leaves that atom between the others, can count as this defect too, but the search often misses such forms. The values aren't compared with those of the two as separate defects, which may cost less.", "At a charge of 0 it has in effect taken one Ga's site in the first supercell, so the atom without a site is the host's.", "Only the nearest neighbours are listed, so longer bonds may be left out.", "Every value leaves out spin–orbit coupling, which in r²SCAN narrows the host's gap by 0.10 eV (10%).", "The host was relaxed with its symmetry kept. On a coarser k-mesh that both codes took, VASP's gap with the supercell's PAW files differs from our DFT code's in HSE06 by −0.015 eV (−1.0%), and in DD-RSH-CAM by −0.066 eV (−3.8%). The conduction-band bottom is set by our DFT code's gap, so depths below it from VASP's cells would change by as much against VASP's own.", "DD-RSH-CAM's share of exact exchange comes from the electronic permittivity in r²SCAN, and wasn't made self-consistent. Fitted to the screening in the random-phase approximation on r²SCAN's bands, its inverse range is 1.20 Å⁻¹.", "The search can still miss a lower structure. In 91 settled defects of a random sample, twelve further random starting structures at each charge that they held lowered the least energy at some Fermi level by over 0.1 eV in 11, in r²SCAN's first supercell. The median of those falls was 0.4 eV (17% of the gap), and the largest 1.9 eV. Counting unstable charges too, 27 of 424 states fell by over 0.1 eV. This record's search had one more round than was tested there, and how often that still misses a structure wasn't measured.", "To scale any error here, 0.1 eV is 6.7% of this crystal's gap in HSE06. The tests and other runs of ours that the methods' notes cite mostly used earlier builds of the programs."], "on r²SCAN": ["Aligned by the mean electrostatic potential, HSE06's valence-band top lies 0.17 eV below r²SCAN's, and its conduction-band bottom 0.25 eV above r²SCAN's, whose gap is 1.06 eV with the supercell's settings. Unless it is said below, a deep level stays put while those edges move, so its depth changes by that edge's shift.", "With r²SCAN, VASP also relaxed the states that are stable or nearly so in a larger supercell, of 128 atoms whose images lie 16.0 Å apart, and corrected them likewise. That changed their energies by −0.01 eV at +2 and 0.00 eV at 0. In that cell they and the perfect crystal were last relaxed with four k-points in place of one, which by itself changed their energies by up to 0.02 eV. The results include those changes, while the structures are the first cell's. Any other charge takes the change of the nearest one that was repeated. Counting from the valence-band top, the first cell alone gave (+2/0) at 1.09 eV.", "The level (+2/0) takes more than one electron at once (negative U), and there the charge +1 lies 0.37 eV higher by a hydrogen-like estimate.", "At a charge of +2, it has 4 As at 2.55 Å and 6 Ga at 2.93 Å. At a charge of 0, it has 4 As at 2.44 to 2.66 Å and 1 Ga at 2.62 Å, and one Ga atom has moved 2.3 Å away from it.", "These energies put the crystal 2 meV per atom above its competing phases of other formulas, which is within the functional's error, so it is taken as level with them, which narrows the chemical potentials' range or fixes them. From its element at 0 K, whatever else that would form, it costs 0.72 eV less.", "The chemical potentials rest on energies at 0 K in r²SCAN, by our DFT code, of the elements, the host and any competing phases, each relaxed within its symmetry and searched for lower magnetic states in small cells. Those phases were picked from lists of known and predicted crystals by earlier calculations and learned potentials' estimates, so one may have been missed. Unmeasured cells that seem to be only the host with a little of the guest weren't counted."], "on HSE06": ["Our DFT code then relaxed the perfect cell and three of the defect's structures in HSE06, on the same lattice. The perfect cell's atoms hardly moved. The valence-band top and the gap of 1.48 eV are HSE06's by our DFT code for the crystal's own cell, whose atoms were relaxed likewise, but on a k-mesh and with its symmetry kept. That hardly changed the gap.", "At each structure's end our DFT code searched for a lower electronic state, with the net spin free. The atoms were held in that search, so it can miss a state that is lower only once they have moved. For the states that count it found none more than 0.03 eV lower.", "Last, this hybrid relaxed the defect straight from each supplied structure. At 0 that gave the state that counts, whose gain on relaxing is from there.", "With r²SCAN, VASP also relaxed the states that are stable or nearly so in a larger supercell, of 128 atoms whose images lie 16.0 Å apart, and corrected them likewise. That changed their energies by −0.01 eV at +2 and 0.00 eV at 0. In that cell they and the perfect crystal were last relaxed with four k-points in place of one, which by itself changed their energies by up to 0.02 eV. HSE06 wasn't run in that cell, and its energies at those charges are given the same changes. Any other charge takes the change of the nearest one that was repeated.", "As the Fermi level rises through the gap, the defect's charge goes from +2 to 0. (+2/0) lies 1.14 eV above the valence-band top and 0.34 eV below the conduction-band bottom. It takes more than one electron at once (negative U), and there the charge +1 lies 0.32 eV higher by a hydrogen-like estimate. No negative state was found to be stable in the gap.", "Counting from the valence-band top, the study from r²SCAN's energies, in the same gap, has (+2/0) at 1.09 eV.", "At a charge of +2, it has 4 As at 2.53 Å and 6 Ga at 2.94 Å. At a charge of 0, it has 4 As at 2.44 to 2.66 Å and 1 Ga at 2.62 Å, and one Ga atom has moved 2.3 Å away from it.", "In HSE06 some of the charge is in a band at a charge of +1, so that state is left out.", "The defect's own relaxation in HSE06 gained 0.01 eV at +2 and 0.01 eV at 0."], "on DD-RSH-CAM": ["Our DFT code then relaxed the perfect cell and three of the defect's structures in DD-RSH-CAM, on the same lattice. The perfect cell's atoms moved by up to 0.01 Å, which gained 0.00 eV, and the defect's structures were given the same moves beforehand. The valence-band top and the gap of 1.71 eV are DD-RSH-CAM's by our DFT code for the crystal's own cell, whose atoms were relaxed likewise, but on a k-mesh and with its symmetry kept. That hardly changed the gap. DD-RSH-CAM's share of exact exchange falls from 100% at short range to 9% at long range, which is the inverse of the crystal's electronic permittivity, and is half way between at 0.4 Å.", "At each structure's end our DFT code searched for a lower electronic state, with the net spin free. The atoms were held in that search, so it can miss a state that is lower only once they have moved. For the states that count it found none more than 0.03 eV lower.", "Last, this hybrid relaxed the defect straight from each supplied structure. At 0 that gave the state that counts, whose gain on relaxing is from there.", "With r²SCAN, VASP also relaxed the states that are stable or nearly so in a larger supercell, of 128 atoms whose images lie 16.0 Å apart, and corrected them likewise. That changed their energies by −0.01 eV at +2 and 0.00 eV at 0. In that cell they and the perfect crystal were last relaxed with four k-points in place of one, which by itself changed their energies by up to 0.02 eV. DD-RSH-CAM wasn't run in that cell, and its energies at those charges are given the same changes. Any other charge takes the change of the nearest one that was repeated.", "As the Fermi level rises through the gap, the defect's charge goes from +2 to 0. (+2/0) lies 1.20 eV above the valence-band top and 0.51 eV below the conduction-band bottom. It takes more than one electron at once (negative U), and there the charge +1 lies 0.48 eV higher by a hydrogen-like estimate. No negative state was found to be stable in the gap.", "Counting from the valence-band top, the study from r²SCAN's energies, in HSE06's gap of 1.5 eV, has (+2/0) at 1.09 eV. That puts (+2/0) 0.39 eV below HSE06's conduction-band bottom.", "At a charge of +2, it has 4 As at 2.53 Å and 6 Ga at 2.94 Å. At a charge of 0, it has 4 As at 2.43 to 2.65 Å and 1 Ga at 2.63 Å, and one Ga atom has moved 2.3 Å away from it.", "In DD-RSH-CAM some of the charge is in a band at a charge of +1, so that state is left out.", "The defect's own relaxation in DD-RSH-CAM gained 0.01 eV at +2 and 0.01 eV at 0."]}, "run_times": ["HSE06 single point, with a search for lower states, in our DFT code (64 atoms): 180 s on 8 vCPUs (AMD EPYC).", "HSE06 relaxation, with a search for lower states, in our DFT code, 3 runs (64 to 65 atoms): 117 to 391 s each on 8 vCPUs (AMD EPYC, Intel Xeon).", "HSE06 band edges of the host in our DFT code, 2 runs (16 atoms): 17 to 40 s each on 16 vCPUs (AMD EPYC, Intel Xeon).", "HSE06 relaxation of the host's own cell in our DFT code (16 atoms): 37 s on 16 vCPUs (Intel Xeon).", "DD-RSH-CAM single point, with a search for lower states, in our DFT code (64 atoms): 259 s on 8 vCPUs (AMD EPYC).", "DD-RSH-CAM relaxation, with a search for lower states, in our DFT code, 3 runs (64 to 65 atoms): 169 to 592 s each on 8 vCPUs (AMD EPYC, Intel Xeon).", "DD-RSH-CAM band edges of the host in our DFT code (16 atoms): 20 s on 16 vCPUs (AMD EPYC).", "DD-RSH-CAM relaxation of the host's own cell in our DFT code (16 atoms): 61 s on 8 vCPUs (AMD EPYC).", "DD-RSH-CAM band edges of the host in our DFT code (16 atoms): 48 s on 8 vCPUs (AMD EPYC).", "HSE06 relaxation, with a search for lower states, in our DFT code (65 atoms): 19 s on one H100.", "DD-RSH-CAM relaxation, with a search for lower states, in our DFT code (65 atoms): 26 s on one H100.", "HSE06 single point of a reference in our DFT code (2 atoms): 17 s on 8 vCPUs (AMD EPYC).", "r²SCAN single point, with a search for lower states, in our DFT code, 3 runs (64 to 65 atoms): 52 to 58 s each on 8 vCPUs (AMD EPYC).", "r²SCAN single point of a reference in our DFT code (2 atoms): 4 s on 8 vCPUs (AMD EPYC)."]}